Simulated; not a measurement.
{"formula": "Ti6MnRu5", "space_group": "Immm", "property": "electric field gradients and quadrupole couplings", "method": {"name": "r²SCAN", "program": "dft", "known_error": "In our tests on 74 crystals, 83 quadrupole couplings of various elements lay typically 10% from the measured ones, and within 25% four times in five, though small ones can be far off."}, "notes": ["The gradients are for atoms at rest. Vzz is the tensor's principal value of largest size. A coupling is the size of eQVzz/h, for the isotope's tabulated quadrupole moment Q (Stone, IAEA, INDC(NDS)-0833, 2021). A site's number counts its element's sites in the structure's order."], "caution": "Some of these results are doubtful; see the notes after them.", "values": {"sites": {"Ti1": {"Vzz_1e21_V_per_m2": null}, "Ti2": {"Vzz_1e21_V_per_m2": null}, "Mn": {"Vzz_1e21_V_per_m2": -0.55, "asymmetry": 0.97, "Vzz_axis": "along b", "isotope": "55Mn", "quadrupole_coupling_size_MHz": 4.36, "highest_NQR_line_MHz": 1.16}, "Ru1": {"Vzz_1e21_V_per_m2": -1.87, "asymmetry": 0.66, "isotope": "101Ru", "quadrupole_coupling_size_MHz": 20.9, "highest_NQR_line_MHz": 5.84}, "Ru2": {"Vzz_1e21_V_per_m2": 0.88, "asymmetry": 0.59, "isotope": "101Ru", "quadrupole_coupling_size_MHz": 9.74, "highest_NQR_line_MHz": 2.76}, "Ru3": {"Vzz_1e21_V_per_m2": 0.43, "asymmetry": 0.96, "isotope": "101Ru", "quadrupole_coupling_size_MHz": 4.77, "highest_NQR_line_MHz": 1.27}}}, "structure": {"cell": {"a": 4.315, "b": 6.1, "c": 12.936}, "sites": [["Ti", "4g", 0, 0.2445, 0], ["Ti", "8l", 0, 0.253, 0.3359], ["Mn", "2b", 0, 0.5, 0.5], ["Ru", "2c", 0.5, 0.5, 0], ["Ru", "4i", 0, 0, 0.1665], ["Ru", "4j", 0.5, 0, 0.3332]], "relaxed_in": "r²SCAN", "starting_structure": "a calculated one from the Alexandria database"}, "ground_state": {"method": "r²SCAN", "program": "dft", "energy_above_hull_meV_per_atom": 0, "magnetic_order": "none"}, "notes_on_the_results": {"notes": ["In 10²¹ V/m², Vzz comes out as −0.12 (asymmetry 0.27) at Ti1 and +0.19 (asymmetry 0.57) at Ti2. That isn't given as a value, since it changes much with the k-points.", "At Mn, a coarser mesh of k-points changes the gradient by 10%.", "By Löwdin's projections, Mn's d orbitals hold 6.04 electrons, and dxy + dx²−y² − (dxz + dyz)/2 − dz² is −0.02, with z along the axis of Vzz. These counts move charge from anions to cations, so they compare only between sites with like neighbours, and to about 0.03 electron. A positive imbalance makes Vzz more positive, but uneven p orbitals, which aren't counted, often outweigh it.", "At Ru1, Ru2 and Ru3, a coarser mesh of k-points may change the gradient by up to a quarter, or by 0.04 × 10²¹ V/m² where it is small.", "Where the asymmetry is near 1, Vzz's sign and axis say little."]}, "run_times": {"this_property": ["r²SCAN single point with electric field gradients, 2 runs (12 atoms): 10 s (540 k-points) and 19 s (1,125 k-points) on 16 vCPUs (AMD EPYC).", "r²SCAN single point (12 atoms, 540 k-points): 19 s on 16 vCPUs (AMD EPYC).", "Together these used 13 vCPU-minutes."]}}